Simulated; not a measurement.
{"material": "amorphous SiO₂/largely crystalline HfO₂ with an oxide layer of 50% Ba and 50% Y", "family": "dipole layers between amorphous silica and largely crystalline hafnia", "design": {"dopant": "Y", "codopant": "Ba", "share": 50}, "added_cations_1e14_per_cm2": {"Ba": 3.63, "Y": 3.63}, "method": "Learned potentials made this structure. NEP89 quenched the two films, and PET-MAD relaxed them, and then, with every mass set to 25 u, melted the middle of the stack at 5000 K, held it at 3200 K for 4.5 ps, cooled it to 1400 K in 9 ps and then to 100 K, and relaxed it. r²SCAN at 500 eV (PAW, Γ point, dipole correction) then relaxed it for up to 12 steps, towards 0.12 eV/Å. Atoms tagged 0 stayed where the potentials put them, and those tagged 2 moved as one body. The undoped stacks' and crystalline oxides' values were calculated beforehand in the DFT code, with the same PAW files. A threshold shift is the vacuum step of a blank, which is the same stack with a layer of HfO₂, less this stack's.", "check_against_measurements": "This method missed its check: for six elements, differences between mean shifts were 0.32 V off, where 0.25 was allowed and predicting no change gives 0.44. That supports a large change's direction, and not its size. The other quantities are unchecked. No measured shift was compared for Ba. Measured with Y alone, in other stacks: −0.14 V for 0.1 nm of its oxide, and −0.22 V for 0.7 nm (Zheng et al., IEEE Transactions on Electron Devices, 2022).", "limits": "There is no silicon channel, gate metal or fixed charge, and the layer was put at the interface by hand. The potentials have no explicit long-range electrostatics. PET-MAD's energies favour large dipoles more than r²SCAN's do, so it probably exaggerates differences between layers. The slab's free faces can set its gap. The melt's height is fixed by an assumed volume for each oxide, which the added thickness mostly repeats.", "note": "This is one small glass. Its step scatters from glass to glass by 0.6 to 1.2 V, depending on the layer, so only the mean of many is a prediction. A state's shares are as the DFT code divides it among the atoms, and another division would give other shares.", "zero_of_the_shifts": "The blank only adds HfO₂ to HfO₂, which should shift nothing, yet its vacuum step lies 0.26 ± 0.05 V from that of the stack with no layer, for an unknown cause. So the zero of these shifts is unsure by about that much, and those from the blank were mostly more negative than the measured ones.", "threshold_shift_of_all_cells_V": {"mean": -1.091, "standard_error": 0.063, "cells": 128, "mean_from_the_stack_with_no_layer": -0.827}, "r2SCAN": {"vacuum_step_hafnia_less_silica_eV": -0.901, "slab_gap_eV": 4.295, "highest_filled_state_shares": {"O": 0.95, "Si": 0.0, "Hf": 0.03, "Y": 0.01, "Ba": 0.01}, "lowest_empty_state_shares": {"O": 0.39, "Si": 0.0, "Hf": 0.6, "Y": 0.0, "Ba": 0.0}, "threshold_shift_V": -0.717, "largest_force_left_eV_per_angstrom": 0.102, "dopants": {"Ba": {"effective_coordination_number": 5.55, "oxygen_bond_angstrom": 2.701, "share_of_its_oxygens_on_Si": 0.33, "share_of_its_oxygens_on_Hf": 0.67}, "Y": {"effective_coordination_number": 5.47, "oxygen_bond_angstrom": 2.279, "share_of_its_oxygens_on_Si": 0.28, "share_of_its_oxygens_on_Hf": 0.72}}, "Si_O_Si_bridges": 44, "oxygens_on_one_Si": 8, "O_O_bonds": 0}, "structure_from_the_learned_potentials": {"cell_angstrom": [10.5, 10.5, 29.0], "elements": "O O O O Si O Si O O O O O Si O O Si Si Si O Si Si O O O Si O Si O O Si O O O Si O O O O O Si Si O O Si O O O O O Si Si O O O O O O Si Si O Si O O O Si Si O O Si O O Si O O Hf Hf O O O O O O O O O Hf Hf O Hf O Hf Hf Hf Hf O O Hf O Hf O O O O O O O O Hf Hf O Hf Hf Hf O O O Hf O O O O O O Hf O Hf O O O O O O Hf Hf O O O Hf O O O O Hf Hf O Y Ba O O O O O O Ba Y O Ba Ba Y O O Y", "tags": "101100001101111010111001000011101101111100010001011101000000111001010010112112121122211212111222212212111212222211222221211211111212212111122212111111111111111111", "positions_angstrom": [[5.192, 6.194, 10.148], [8.443, 6.073, 7.582], [5.081, 9.758, 14.847], [5.119, 10.369, 11.368], [9.724, 2.888, 8.064], [2.887, 0.908, 7.768], [4.263, 3.494, 6.736], [10.034, 6.24, 5.572], [3.625, 8.324, 10.116], [0.797, 1.591, 11.917], [4.219, 4.968, 6.069], [9.303, 6.47, 10.15], [3.656, 1.756, 8.918], [0.887, 4.23, 11.757], [0.856, 6.843, 11.914], [7.697, 0.242, 5.593], [0.048, 2.975, 12.368], [8.454, 5.959, 5.949], [6.892, 1.885, 10.794], [1.884, 5.544, 11.682], [5.341, 8.478, 13.916], [3.634, 6.554, 7.931], [2.22, 6.694, 5.766], [9.018, 3.016, 11.781], [1.938, 1.7, 6.682], [7.77, 4.581, 5.359], [6.352, 8.117, 5.853], [4.83, 7.526, 5.709], [7.772, 4.33, 9.841], [6.044, 0.583, 10.246], [6.854, 8.448, 13.274], [3.028, 2.708, 5.98], [8.908, 8.765, 8.607], [8.826, 5.396, 9.031], [8.655, 2.882, 6.876], [9.092, 2.034, 9.304], [9.214, 8.183, 12.194], [5.192, 7.269, 15.005], [2.879, 1.798, 10.315], [8.189, 2.81, 10.41], [7.491, 9.409, 8.236], [9.236, 10.458, 5.15], [0.541, 7.594, 7.667], [2.418, 1.331, 11.806], [6.641, 9.567, 5.121], [3.904, 3.24, 8.328], [10.012, 4.357, 8.698], [6.96, 9.91, 9.665], [6.643, 8.289, 7.436], [3.818, 6.701, 9.574], [8.362, 7.844, 13.601], [2.606, 10.168, 11.857], [7.672, 0.173, 7.228], [0.406, 8.68, 10.087], [0.144, 10.117, 7.435], [0.609, 8.67, 5.266], [5.844, 3.1, 6.565], [0.024, 8.908, 8.515], [0.727, 7.261, 6.067], [7.322, 1.73, 5.041], [10.162, 7.537, 11.038], [2.957, 5.399, 12.862], [2.54, 5.852, 10.23], [1.306, 0.767, 5.51], [0.179, 10.134, 5.804], [3.908, 9.253, 11.409], [0.671, 2.4, 7.482], [8.184, 6.278, 13.947], [3.73, 6.478, 6.333], [7.495, 7.1, 5.307], [5.103, 1.075, 9.056], [7.357, 3.101, 5.948], [7.615, 4.38, 19.373], [3.807, 1.75, 16.276], [7.461, 7.225, 23.531], [0.228, 2.229, 15.796], [2.519, 1.309, 18.616], [8.609, 1.975, 23.958], [7.897, 4.382, 16.435], [8.935, 3.726, 22.146], [0.04, 1.87, 20.255], [9.756, 7.527, 18.07], [3.358, 5.472, 23.956], [0.961, 3.722, 21.953], [0.922, 8.974, 23.911], [5.879, 0.196, 19.498], [8.32, 3.154, 17.899], [8.61, 8.973, 23.959], [0.644, 3.757, 19.787], [6.21, 3.727, 21.946], [5.744, 8.705, 16.657], [5.819, 3.664, 19.767], [0.523, 7.448, 19.624], [7.461, 3.725, 23.532], [3.364, 8.979, 23.955], [6.168, 8.976, 23.9], [4.8, 8.977, 22.425], [7.428, 9.587, 19.053], [10.052, 8.976, 22.436], [3.364, 1.976, 23.955], [2.826, 8.727, 16.239], [3.68, 3.725, 22.138], [0.714, 10.134, 17.953], [10.322, 5.59, 20.278], [4.96, 8.899, 20.303], [3.685, 7.226, 22.146], [2.25, 8.768, 19.902], [4.8, 1.977, 22.425], [7.464, 0.224, 23.532], [0.92, 1.977, 23.913], [10.052, 1.976, 22.438], [2.214, 3.724, 23.536], [1.229, 0.125, 19.799], [7.239, 9.889, 16.326], [8.933, 7.228, 22.14], [6.164, 5.476, 23.903], [2.214, 7.225, 23.536], [6.211, 7.224, 21.944], [0.963, 7.228, 21.952], [2.464, 3.92, 19.256], [3.684, 0.228, 22.139], [10.257, 3.588, 17.998], [4.925, 1.934, 20.334], [2.219, 0.225, 23.537], [1.745, 3.396, 16.172], [2.743, 0.136, 16.951], [5.156, 3.857, 17.876], [2.102, 6.587, 18.639], [4.782, 10.164, 17.845], [0.916, 5.48, 23.904], [4.593, 7.278, 17.892], [8.606, 5.478, 23.955], [4.798, 5.475, 22.427], [3.828, 7.353, 19.7], [6.168, 1.978, 23.899], [1.301, 0.628, 15.518], [9.03, 1.557, 16.691], [2.56, 6.791, 16.71], [10.175, 9.141, 20.312], [8.937, 0.225, 22.146], [0.962, 0.224, 21.956], [6.212, 0.224, 21.946], [3.238, 3.244, 17.563], [10.048, 5.478, 22.431], [9.226, 8.43, 14.853], [3.238, 3.798, 14.334], [6.102, 5.394, 12.242], [4.864, 5.568, 20.27], [3.177, 2.108, 12.961], [7.137, 7.156, 16.905], [0.909, 6.603, 15.713], [4.256, 8.305, 12.703], [10.41, 2.964, 13.983], [1.22, 8.817, 14.056], [5.821, 5.364, 16.206], [5.37, 4.049, 14.479], [6.243, 1.525, 15.31], [7.464, 7.028, 19.669], [8.987, 9.751, 17.537], [6.908, 1.895, 18.727], [3.546, 5.099, 16.299], [9.173, 6.417, 16.087]]}, "structure_after_r2SCAN": {"cell_angstrom": [10.5, 10.5, 29.0], "elements": "O O O O Si O Si O O O O O Si O O Si Si Si O Si Si O O O Si O Si O O Si O O O Si O O O O O Si Si O O Si O O O O O Si Si O O O O O O Si Si O Si O O O Si Si O O Si O O Si O O Hf Hf O O O O O O O O O Hf Hf O Hf O Hf Hf Hf Hf O O Hf O Hf O O O O O O O O Hf Hf O Hf Hf Hf O O O Hf O O O O O O Hf O Hf O O O O O O Hf Hf O O O Hf O O O O Hf Hf O Y Ba O O O O O O Ba Y O Ba Ba Y O O Y", "tags": "101100001101111010111001000011101101111100010001011101000000111001010010112112121122211212111222212212111212222211222221211211111212212111122212111111111111111111", "positions_angstrom": [[5.225, 6.307, 10.092], [8.443, 6.073, 7.582], [5.16, 9.89, 14.605], [5.072, 10.436, 11.302], [9.724, 2.888, 8.064], [2.887, 0.908, 7.768], [4.263, 3.494, 6.736], [10.034, 6.24, 5.572], [3.614, 8.406, 9.984], [0.779, 1.618, 11.827], [4.219, 4.968, 6.069], [9.298, 6.475, 10.135], [3.676, 1.754, 8.891], [0.907, 4.247, 11.542], [0.847, 6.833, 11.882], [7.697, 0.242, 5.593], [0.088, 3.042, 12.25], [8.454, 5.959, 5.949], [6.897, 1.891, 10.773], [1.896, 5.564, 11.607], [5.382, 8.586, 13.704], [3.634, 6.554, 7.931], [2.22, 6.694, 5.766], [9.028, 3.057, 11.736], [1.938, 1.7, 6.682], [7.77, 4.581, 5.359], [6.352, 8.117, 5.853], [4.83, 7.526, 5.709], [7.756, 4.328, 9.795], [6.046, 0.604, 10.204], [6.891, 8.559, 13.054], [3.028, 2.708, 5.98], [8.908, 8.767, 8.614], [8.828, 5.397, 9.023], [8.655, 2.882, 6.876], [9.088, 2.026, 9.289], [9.261, 8.301, 12.078], [5.267, 7.386, 14.794], [2.889, 1.815, 10.266], [8.185, 2.819, 10.381], [7.491, 9.409, 8.236], [9.236, 10.458, 5.15], [0.541, 7.594, 7.667], [2.398, 1.343, 11.735], [6.641, 9.567, 5.121], [3.904, 3.24, 8.328], [10.012, 4.357, 8.698], [6.949, 9.908, 9.659], [6.643, 8.289, 7.436], [3.832, 6.771, 9.543], [8.385, 7.972, 13.455], [2.56, 10.182, 11.744], [7.672, 0.173, 7.228], [0.455, 8.68, 10.056], [0.144, 10.117, 7.435], [0.609, 8.67, 5.266], [5.844, 3.1, 6.565], [0.024, 8.908, 8.515], [0.727, 7.261, 6.067], [7.322, 1.73, 5.041], [10.189, 7.547, 10.99], [2.957, 5.39, 12.778], [2.559, 5.932, 10.18], [1.306, 0.767, 5.51], [0.179, 10.134, 5.804], [3.878, 9.305, 11.293], [0.671, 2.4, 7.482], [8.222, 6.407, 13.796], [3.73, 6.478, 6.333], [7.495, 7.1, 5.307], [5.137, 1.098, 8.989], [7.357, 3.101, 5.948], [7.784, 4.607, 19.082], [3.945, 1.94, 15.987], [7.606, 7.493, 23.232], [0.349, 2.392, 15.657], [2.686, 1.509, 18.337], [8.754, 2.243, 23.66], [7.99, 4.532, 16.158], [9.08, 3.994, 21.847], [0.164, 2.127, 19.951], [9.854, 7.755, 17.819], [3.504, 5.74, 23.657], [1.106, 3.99, 21.654], [1.067, 9.242, 23.612], [6.001, 0.431, 19.226], [8.429, 3.338, 17.628], [8.755, 9.241, 23.66], [0.73, 4.018, 19.49], [6.354, 3.995, 21.647], [5.843, 8.863, 16.41], [5.984, 3.91, 19.503], [0.653, 7.704, 19.34], [7.606, 3.993, 23.233], [3.51, 9.247, 23.656], [6.313, 9.244, 23.601], [4.946, 9.245, 22.126], [7.56, 9.831, 18.824], [10.197, 9.244, 22.138], [3.509, 2.244, 23.656], [2.938, 8.891, 15.989], [3.825, 3.993, 21.839], [0.846, 10.375, 17.658], [10.44, 5.855, 19.985], [5.082, 9.146, 20.007], [3.83, 7.494, 21.847], [2.385, 9.034, 19.598], [4.945, 2.245, 22.126], [7.609, 0.492, 23.233], [1.065, 2.245, 23.614], [10.197, 2.244, 22.139], [2.359, 3.992, 23.236], [1.352, 0.373, 19.514], [7.34, 10.045, 16.09], [9.078, 7.496, 21.841], [6.309, 5.744, 23.604], [2.359, 7.493, 23.237], [6.356, 7.492, 21.645], [1.108, 7.496, 21.653], [2.545, 4.158, 18.987], [3.829, 0.496, 21.84], [10.368, 3.8, 17.677], [5.041, 2.191, 20.035], [2.364, 0.493, 23.238], [1.886, 3.52, 16.016], [2.885, 0.313, 16.665], [5.287, 4.054, 17.631], [2.226, 6.818, 18.391], [4.913, 10.368, 17.557], [1.061, 5.748, 23.605], [4.692, 7.484, 17.63], [8.751, 5.746, 23.656], [4.943, 5.743, 22.128], [3.946, 7.594, 19.434], [6.313, 2.246, 23.6], [1.42, 0.816, 15.26], [9.13, 1.697, 16.486], [2.701, 6.943, 16.458], [10.314, 9.412, 20.009], [9.082, 0.493, 21.847], [1.108, 0.492, 21.657], [6.357, 0.492, 21.647], [3.391, 3.384, 17.374], [10.193, 5.746, 22.132], [9.247, 8.572, 14.697], [3.361, 3.798, 14.209], [6.193, 5.494, 12.144], [5.013, 5.81, 19.98], [3.184, 2.096, 12.875], [7.224, 7.302, 16.683], [1.001, 6.784, 15.542], [4.257, 8.337, 12.55], [10.517, 3.137, 13.858], [1.216, 8.957, 13.919], [5.931, 5.507, 15.966], [5.489, 4.134, 14.265], [6.398, 1.673, 15.072], [7.593, 7.268, 19.393], [9.097, 9.938, 17.288], [7.024, 2.117, 18.472], [3.661, 5.237, 16.073], [9.266, 6.556, 15.906]]}, "run_times": ["melt and quench of 2 cells with the learned potential PET-MAD, 64 runs (162 atoms): 2,029 to 4,530 s each on 4 vCPUs (AMD EPYC, Intel Xeon).", "r²SCAN relaxation, 128 runs (162 atoms): 105 to 1,453 s each on 16 vCPUs (AMD EPYC, Intel Xeon).", "HSE06 single point, 4 runs (162 atoms): 361 to 460 s each on 16 vCPUs (AMD EPYC)."]}